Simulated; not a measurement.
{"formula": "Ta2VSb", "space_group": "Ama2", "property": "Bader charges", "method": {"name": "r²SCAN, with Bader's analysis of the density", "program": "our DFT code", "known_error": "In our tests on over 100 crystals, our DFT code's and VASP's mean charges of an element differed by 0.01 e in the median, and by about 0.3 e at most, in perchlorates, where our DFT code's match a calculation with all the electrons."}, "notes": ["Sites are numbered by element in the order of the structure's list, and are given only where an element's atoms differ by 0.05 e or more.", "A Bader charge is not an oxidation state: in a salt it's usually smaller, and in an alloy it also counts how the atoms share the space.", "Our own script averages the atoms' charges, and gives any maximum of the density on a bond between two like atoms of a non-metal or metalloid to those atoms.", "Electrons between the atoms, as in an electride, count as an atom's unless the density has a maximum there.", "The values leave out spin–orbit coupling."], "values": {"mean_charges_e": {"Ta": 0.28, "V": 0.58, "Sb": -1.13}, "charges_of_unlike_sites_e": {"Ta1": 0.32, "Ta2": 0.24}, "mean_basin_volumes_Å3": {"Ta": 17.1, "V": 12.3, "Sb": 22.4}}, "structure": {"cell": {"a": 5.217, "b": 7.247, "c": 7.291}, "sites": [["Ta", "4a", 0, 0, 0], ["Ta", "4b", 0.25, 0.1233, 0.3671], ["V", "4b", 0.25, 0.3702, 0.1167], ["Sb", "4b", 0.25, 0.2397, 0.7439]], "relaxed_in": "r²SCAN", "starting_structure": "a calculated one from the Open Quantum Materials Database"}, "ground_state": {"method": "r²SCAN", "program": "our DFT code", "energy_above_hull_meV_per_atom": 34, "magnetic_order": "none"}, "run_times": {"this_property": ["Our DFT code, r²SCAN single point with Bader charges (8 atoms, 640 k-points): 69 s on 4 vCPUs (AMD EPYC)."]}}